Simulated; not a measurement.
{"formula": "GaAl4P5", "space_group": "Imm2", "property": "point defect", "of": {"defect": "Gd on Ga's site"}, "method": {"name": "HSE06 supercell at one k-point, with the atoms held where r²SCAN left them after a search in PBEsol, and corrected for its size, with the 4f electrons of Gd held in the core, as many as Gd³⁺ has", "program": "VASP 6.6.1, with our DFT code for the band gap and the permittivities, and pydefect 0.10.1 for the correction", "known_error": "This sort of defect wasn't checked systematically, but donors' levels deeper than 0.1 eV were 0.3 eV from measured ones on average, and anion vacancies' 0.5 eV; any level at which the 4f shell of Gd gains or loses an electron is missing, and so is any charge that needs one."}, "notes": ["VASP then ran HSE06 on one of the defect's structures and on the perfect cell, with the atoms held. Those are the states that were stable in r²SCAN or might become so, and the hybrid hasn't tested any other charge. The valence-band top is the perfect cell's highest level, moved by r²SCAN's step from its k-point to the true top, and the gap of 2.3 eV is HSE06's by our DFT code.", "The 4f electrons of Gd are held in the core, so any band edge, level or trapping that they would bring is left out.", "An electron that might trap itself beside it wasn't sought. Only the nearest neighbours are listed, so longer bonds may be left out.", "The remaining notes are on the crystal's structure and ground state.", "The gap in r²SCAN is typically 20 to 30% too narrow, by our tests."], "values": {"host_band_gap_eV": 2.27, "stable_charges": [0], "transition_levels": []}, "structure": {"cell": {"a": 3.873, "b": 19.354, "c": 5.471}, "sites": [["Ga", "2a", 0, 0, 0], ["Al", "4d", 0, 0.1998, 0.0002], ["Al", "4d", 0, 0.4002, 0], ["P", "2b", 0, 0.5, 0.7497], ["P", "4d", 0, 0.0999, 0.7497], ["P", "4d", 0, 0.3, 0.7502]], "relaxed_in": "r²SCAN", "starting_structure": "a guess, made by putting other elements into another crystal's structure, and relaxing or resizing it with learned potentials"}, "ground_state": {"method": "r²SCAN", "program": "our DFT code", "energy_above_hull_meV_per_atom": 2, "magnetic_order": "none"}, "notes_on_the_results": {"notes": ["Charges from +2 to −2 were calculated, in a supercell of 50 atoms whose images lie 9.5 Å apart. There, at one mean-value k-point, away from Γ, VASP relaxed 14 defect structures with PBEsol, and then, with r²SCAN, the best at each charge that the defect held. A relaxation stops, often at its first step in the second functional, once it is predicted to gain under 4 meV more in the first or 8 meV in the second, and that gain is counted. One that runs out of steps may have up to 50 meV left. The size correction (after Kumagai and Oba) uses a static permittivity of 9.9.", "The defect is neutral at every Fermi level, with no level found in the gap. No positive state was found to be stable in the gap. No negative state was found to be stable in the gap.", "Counting from the valence-band top, the study from r²SCAN's energies, in the same gap, has no level in the gap.", "At a charge of 0, it has 4 P at 2.67 Å, where Ga had 4 P at 2.37 Å."]}, "run_times": {"this_property": ["Our DFT code, r²SCAN single point (10 atoms, 48 k-points): 7 s on 4 vCPUs (AMD EPYC).", "Our DFT code, HSE06 single point with band energies (10 atoms, 64 k-points, bands at 2 k-points): 63 s on 16 vCPUs (AMD EPYC).", "Our DFT code, r²SCAN single point with band energies (10 atoms, 144 k-points, bands at 4 k-points): 11 s on 4 vCPUs (AMD EPYC).", "Our DFT code, r²SCAN DFPT Γ-point phonons, permittivity and Born charges with their ground state (10 atoms, 80 k-points, further k-points of its own for the field's response): 35 s on 16 vCPUs (AMD EPYC).", "pydefect, finite-size charge corrections, 15 runs: 2 s each on 4 vCPUs (Intel Xeon), summing to 30 s.", "Its runs, timed or not, include those on the perfect crystal, and the semilocal search for the defect's structures."]}}